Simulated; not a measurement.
{"formula": "LiCo5S8", "space_group": "F-43m", "property": "lattice thermal conductivity", "of": {"temperature_K": 300}, "method": {"name": "the phonons' Boltzmann equation with three-phonon, four-phonon and isotope scattering but none by electrons or spins, and wave-like tunnelling between branches, on forces from r²SCAN", "program": "The DFT code, phono3py 4.13 and FourPhonon 1.3, with our own scripts for the force constants", "known_error": "In our test on six metals, against the lattice's part in published calculations that have the electrons' scattering, three came within 15% and three were about 2 to 4 times too high, and four carbides and nitrides that we checked for their high values were 4 to 9 times too high."}, "notes": ["The conductivity is a mean over directions, for the perfect lattice as it is at 0 K, whether or not that survives to this temperature.", "The force constants were fitted to the forces in 56 randomly displaced supercells, without the long-range forces of Born charges, which need a gap.", "The forces are those of the ferromagnetic state that was calculated, at 0 K. Heat that the spins carry is left out, and so is their scattering of phonons. That scattering would lower the lattice's part, above all where the spins are disordered.", "In r²SCAN the crystal has no gap, or one of under 0.1 eV. Heat that electrons carry, which is most of a good metal's, is left out, and so is their scattering of phonons. In our test, InAs, InSb and black phosphorus, whose calculated gaps are under 0.1 eV, came within 13% of their measured conductivities. Cu, TiC and θ-TaN came within 15% of the lattice's part in published calculations that have that scattering, but W was 4 times as high. Al was about 2 to 3.5 times as high as published even without it. TiN, HfN, TaC and NbC, which were checked for their high values, were 4 to 9 times as high as published lattice parts.", "The strongest bonds set the cubic forces' share, which says little of a loosely held atom.", "The carriers' medians are weighted by the heat that each mode carries, and that of the free path needn't be the product of the other two. These medians follow whichever modes still carry the heat, so more scattering can raise them.", "Branches are counted from the lowest at each wavevector.", "The phonons' mesh has 729 wavevectors, and a listed mode's share of the heat is that of all its equivalent wavevectors together. The modes nearest Γ also stand for the longer waves that the mesh misses, so their shares, and those of the lowest frequencies, depend on the mesh.", "Tunnelling between branches is in the conductivity, and is left out of the shares of the heat and of the medians.", "The grains' walls are taken to scatter every phonon.", "The crystal is taken as perfectly ordered, and any mixing of its elements on one kind of site, as in a solid solution, would usually lower the conductivity, and greatly if their masses differ widely.", "An element's sites are numbered in the order in which the structure lists them.", "The heat capacity and the diffusivity too are the vibrations' alone.", "The supercells' electrons are smeared by 0.2 eV, which weakens any anomaly that comes from the Fermi surface.", "Wavevectors q are in the reciprocal axes of the conventional cell.", "The remaining notes are on the crystal's structure and ground state.", "Without a U, r²SCAN can turn an insulating sulfide or selenide with moments into a metal, as r²SCAN did GaV₄S₈ in our tests, though most such metals had no gap in HSE06 either.", "r²SCAN can give a metal moments that are too large, or that the real one lacks, and can choose the wrong order."], "caution": "Some of these results are doubtful; see the notes after them.", "structure": {"cell": {"a": 9.505}, "sites": [["Li", "4a", 0, 0, 0], ["Co", "4c", 0.25, 0.25, 0.25], ["Co", "16e", 0.627, 0.627, 0.627], ["S", "16e", 0.3861, 0.3861, 0.3861], ["S", "16e", 0.8597, 0.8597, 0.8597]], "relaxed_in": "r²SCAN", "starting_structure": "a calculated one from the Alexandria database"}, "values": {"conductivity_W_per_m_K": 19, "isotopically_pure_conductivity_W_per_m_K": 19, "conductivity_in_100_nm_grains_W_per_m_K": 8.1, "frequency_below_which_heat_is_carried_in_100_nm_grains_cm-1": {"50%": 83, "90%": 177}, "percent_of_heat_by_the_lowest_three_branches_in_100_nm_grains": 77, "lattice_thermal_diffusivity_mm2_per_s": 8.3, "isochoric_heat_capacity_MJ_per_m3_K": 2.32, "heat_carriers": {"median_free_path_nm": 160, "median_speed_km_per_s": 3.1, "median_lifetime_ps": 37, "percent_of_heat_capacity_that_carries_half_the_heat": 0.89}, "frequency_below_which_heat_is_carried_cm-1": {"50%": 63, "90%": 124}, "percent_of_heat_by_frequency_cm-1": {"0 to 40": 21, "40 to 60": 26, "60 to 80": 24, "80 to 100": 12, "100 to 120": 6, "120 to 140": 4, "140 to 160": 2, "160 to 180": 1, "over 180": 4}, "percent_of_heat_by_branch": {"1": 28, "2": 34, "3": 27, "4": 2, "5": 2, "6": 1, "7 to 42": 6}, "modes_that_carry_the_most_heat": [{"branch": 1, "at": "q = (1/9, 1/9, 1/9)", "equivalent_wavevectors": 8, "frequency_cm-1": 21, "speed_km_per_s": 3.0, "lifetime_ps": 320, "percent_of_heat": 5.9}, {"branch": 2, "at": "q = (1/9, 1/9, 1/9)", "equivalent_wavevectors": 8, "frequency_cm-1": 21, "speed_km_per_s": 3.0, "lifetime_ps": 320, "percent_of_heat": 5.9}, {"branch": 3, "at": "q = (1/9, 1/9, 1/9)", "equivalent_wavevectors": 8, "frequency_cm-1": 40, "speed_km_per_s": 5.9, "lifetime_ps": 83, "percent_of_heat": 5.7}, {"branch": 3, "at": "q = (1/3, 1/9, 1/9)", "equivalent_wavevectors": 24, "frequency_cm-1": 75, "speed_km_per_s": 5.3, "lifetime_ps": 37, "percent_of_heat": 4.5}, {"branch": 3, "at": "q = (2/9, 2/9, 0)", "equivalent_wavevectors": 12, "frequency_cm-1": 64, "speed_km_per_s": 5.4, "lifetime_ps": 53, "percent_of_heat": 3.6}, {"branch": 1, "at": "q = (1/3, 1/9, 1/9)", "equivalent_wavevectors": 24, "frequency_cm-1": 40, "speed_km_per_s": 3.0, "lifetime_ps": 86, "percent_of_heat": 3.3}, {"branch": 3, "at": "q = (2/9, 0, 0)", "equivalent_wavevectors": 6, "frequency_cm-1": 46, "speed_km_per_s": 5.8, "lifetime_ps": 70, "percent_of_heat": 3.2}, {"branch": 2, "at": "q = (1/3, 1/9, 1/9)", "equivalent_wavevectors": 24, "frequency_cm-1": 41, "speed_km_per_s": 3.2, "lifetime_ps": 64, "percent_of_heat": 2.9}], "heat_capacity_weighted_anharmonic_linewidth_percent_of_frequency": 0.62, "cubic_forces_at_classical_thermal_displacements_percent_of_harmonic": 16, "four_phonon_percent_of_heat_carrying_phonons_scattering": 4, "tunnelling_percent_of_conductivity": 1}, "ground_state": {"method": "r²SCAN", "program": "dft", "energy_above_hull_meV_per_atom": 25, "magnetic_order": "ferromagnetic"}, "notes_on_the_results": {"notes": ["Its phonons live so long that scattering by electrons, which is left out, may well dominate. So the conductivity may be several times too high, and fall too fast with temperature.", "The conductivity would be 4% higher without four-phonon scattering, and unchanged in the relaxation-time approximation.", "Our own correction for the longest sound waves, which phono3py's mesh samples poorly, gives 13% of the conductivity.", "By the fitted force constants, the lowest optical mode at Γ is 154 cm⁻¹, with 62% of its kinetic energy on Co (62% on Co2) and 38% on S (27% on S2 and 12% on S1); and the lowest mode of the waves that double the cell, at L, is 77 cm⁻¹, moving the atoms mostly across the wavevector, with 51% of its kinetic energy on Co (46% on Co2) and 48% on S (27% on S2 and 21% on S1). A mode can be low because its atoms are heavy, so these shares needn't show which atom is held most loosely.", "A separate calculation of its harmonic spectrum, by frozen waves, found no imaginary mode at its own wavevectors.", "The remaining notes are on the crystal's structure and ground state.", "The Co ions lie on a symmetry axis and, by a rough count from the net moment, may have their d level partly filled. Uniform strains that split it led to no clearly lower state, but no run started from a Jahn–Teller distortion that alternates from ion to ion. So r²SCAN could have missed a gap that needs such a distortion, or an order of the orbitals or charges.", "The ground state's Fermi level lies about 0.3 eV below a gap of about 0.4 eV, with 1 hole between them for every 14 atoms."]}, "run_times": {"this_property": ["Drawing of randomly displaced supercells: 1 s on 4 vCPUs (Intel Xeon).", "r²SCAN single point, 60 runs (spin-polarised): from 28 s (42 atoms, 36 k-points) to 4.3 min (70 atoms, 24 k-points) on 16 vCPUs, summing to 73 min.", "phono3py and FourPhonon, phonon Boltzmann transport with three-phonon scattering and randomly sampled four-phonon processes, after a fit of force constants to given forces (14 atoms, 729 three-phonon q-points): 2.0 min on 16 vCPUs (AMD EPYC).", "Together these used 20 vCPU-hours."]}}